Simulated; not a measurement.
{"material": "amorphous SiO₂/largely crystalline HfO₂ with an oxide layer of 50% Ac and 50% Ce, at 3.6×10¹⁴ cations/cm²", "family": "thinner and thicker dipole layers between amorphous silica and largely crystalline hafnia", "design": {"dopant": "Ce", "codopant": "Ac", "share": 50, "cations": 4}, "added_cations_1e14_per_cm2": {"Ac": 1.81, "Ce": 1.81}, "method": "Learned potentials made this structure. NEP89 quenched the two films, and PET-MAD relaxed them, and then, with every mass set to 25 u, melted the middle of the stack at 5000 K, held it at 3200 K for 4.5 ps, cooled it to 1400 K in 9 ps and then to 100 K, and relaxed it. r²SCAN at 500 eV (PAW, Γ point, dipole correction) then relaxed it for up to 12 steps, towards 0.12 eV/Å. Atoms tagged 0 stayed where the potentials put them, and those tagged 2 moved as one body. The undoped stacks' and crystalline oxides' values were calculated beforehand in the DFT code, with the same PAW files. A threshold shift is the vacuum step of a blank, which is the same stack with a layer of HfO₂, less this stack's. The blank's layer has as many cations as this one. What HSE06 adds to the blank is taken from a blank with eight. No cell was tested for whether bonds still join the silica to the hafnia.", "check_against_measurements": "At this dose the method failed its check. With La, Al and Y, mean shifts from the blank were 0.165 V off, where predicting no shift gives 0.166, though the three came out in the measured order. From the stack with no layer, which wasn't the check's zero, they were 0.05 V off. The measured values were interpolated or scaled from other doses, and the other elements and quantities are unchecked at this one. No measured shift was compared for Ac. No measured shift was compared for Ce.", "limits": "There is no silicon channel, gate metal or fixed charge, and the layer was put at the interface by hand. The potentials have no explicit long-range electrostatics. PET-MAD's energies favour large dipoles more than r²SCAN's do, so it probably exaggerates differences between layers. The slab's free faces can set its gap. The melt's height is fixed by an assumed volume for each oxide, which the added thickness mostly repeats.", "note": "This is one small glass. Its step scatters from glass to glass by 0.6 to 1.2 V, depending on the layer, so only the mean of many is a prediction. A state's shares are as the DFT code divides it among the atoms, and another division would give other shares.", "zero_of_the_shifts": "The blank only adds HfO₂ to HfO₂, which should shift nothing, yet its vacuum step lies 0.21 ± 0.05 V from that of the stack with no layer, for an unknown cause. So the zero of these shifts is unsure by about that much, and those from the blank were mostly more negative than the measured ones.", "threshold_shift_of_all_cells_V": {"mean": -0.385, "standard_error": 0.079, "cells": 124, "mean_from_the_stack_with_no_layer": -0.179}, "r2SCAN": {"vacuum_step_hafnia_less_silica_eV": -1.353, "slab_gap_eV": 1.132, "highest_filled_state_shares": {"O": 0.95, "Si": 0.03, "Hf": 0.01, "Ce": 0.0, "Ac": 0.01}, "lowest_empty_state_shares": {"O": 0.04, "Si": 0.0, "Hf": 0.0, "Ce": 0.96, "Ac": 0.0}, "threshold_shift_V": -0.53, "largest_force_left_eV_per_angstrom": 0.096, "dopants": {"Ac": {"effective_coordination_number": 5.23, "oxygen_bond_angstrom": 2.537, "share_of_its_oxygens_on_Si": 0.5, "share_of_its_oxygens_on_Hf": 0.6}, "Ce": {"effective_coordination_number": 4.85, "oxygen_bond_angstrom": 2.215, "share_of_its_oxygens_on_Si": 0.88, "share_of_its_oxygens_on_Hf": 0.25}}, "Si_O_Si_bridges": 41, "oxygens_on_one_Si": 15, "O_O_bonds": 0}, "structure_from_the_learned_potentials": {"cell_angstrom": [10.5, 10.5, 28.0], "elements": "O O Si O O O O Si O O O Si O O O Si O Si Si O O O O O O O Si O Si Si O O O Si O O Si O Si O Si O O O O Si O O Si O Si O O O O Si O O Si O O Si Si O O Si Si O Si Si O O O Hf O Hf O Hf Hf Hf Hf Hf O O O O O Hf O O O O O O O Hf O Hf O Hf O Hf O O Hf O Hf O Hf O O O Hf O O O O Hf O O O O O Hf O Hf Hf O O O Hf O Hf O O O O Hf O Hf O O O O O Ce O Ac O Ce O O O O Ac", "tags": "01110110011110011111010011011001010100000110011000001100011110110000110111122212122222121112121122212221112212111122212212121121121111112222212111111111111", "positions_angstrom": [[8.967, 6.445, 8.179], [0.528, 9.056, 15.175], [3.1, 6.438, 14.623], [5.012, 7.054, 9.48], [9.405, 0.626, 8.065], [8.745, 6.283, 14.389], [9.291, 4.862, 10.309], [9.169, 3.607, 6.31], [5.308, 5.463, 5.351], [0.883, 4.814, 12.62], [5.782, 0.763, 11.249], [8.51, 0.8, 14.411], [2.433, 0.456, 14.614], [7.286, 8.563, 7.943], [1.901, 3.538, 7.592], [0.965, 10.341, 14.278], [8.354, 0.613, 10.402], [2.031, 4.349, 8.99], [9.596, 0.001, 9.536], [3.155, 9.64, 9.897], [4.008, 9.13, 7.432], [3.615, 4.771, 9.223], [6.119, 5.39, 7.784], [0.86, 5.498, 8.852], [7.338, 2.913, 11.197], [4.877, 3.345, 12.051], [3.455, 10.267, 8.427], [6.175, 5.159, 10.519], [1.443, 0.685, 11.603], [6.698, 5.622, 6.232], [3.082, 10.198, 5.27], [0.462, 0.526, 10.284], [2.336, 0.606, 7.603], [7.279, 1.266, 11.419], [7.866, 4.524, 5.885], [7.786, 9.916, 14.718], [9.377, 0.523, 6.438], [7.292, 7.122, 5.876], [1.704, 3.716, 5.989], [3.676, 7.601, 5.136], [1.979, 0.696, 6.008], [1.082, 10.001, 12.644], [5.459, 8.674, 14.248], [3.804, 6.419, 7.316], [4.608, 0.813, 8.95], [4.718, 8.248, 12.872], [6.759, 4.956, 12.939], [8.884, 2.026, 5.986], [8.414, 7.812, 8.853], [9.402, 3.874, 7.895], [4.685, 5.792, 8.507], [0.396, 0.261, 5.861], [1.643, 3.555, 10.342], [3.435, 7.348, 13.294], [2.661, 4.949, 5.426], [9.754, 5.168, 8.8], [0.123, 4.007, 5.628], [9.059, 3.972, 13.512], [6.261, 4.064, 11.69], [7.97, 1.179, 12.882], [7.613, 7.39, 10.201], [7.172, 8.71, 6.309], [7.859, 4.914, 14.102], [3.023, 1.16, 11.366], [8.358, 9.813, 5.94], [4.127, 9.036, 5.815], [3.829, 6.07, 5.733], [2.122, 2.226, 5.432], [6.171, 6.794, 10.571], [4.266, 0.192, 10.701], [5.762, 9.239, 5.643], [9.544, 8.884, 9.344], [9.022, 3.91, 17.418], [7.178, 3.054, 16.853], [2.199, 9.733, 17.167], [3.854, 9.38, 21.329], [0.353, 5.498, 22.809], [2.102, 1.543, 22.433], [3.657, 8.329, 17.484], [7.35, 4.136, 21.339], [5.713, 5.566, 18.772], [2.103, 6.795, 22.437], [9.093, 5.546, 20.858], [7.355, 7.944, 22.864], [9.09, 0.295, 20.846], [0.352, 7.941, 22.86], [3.928, 1.565, 18.996], [0.352, 4.132, 21.335], [7.391, 1.54, 18.312], [1.52, 6.568, 14.987], [7.162, 4.553, 15.469], [5.605, 8.265, 21.048], [3.872, 4.316, 19.28], [2.101, 5.545, 20.854], [7.322, 4.361, 19.271], [0.343, 8.57, 17.095], [7.35, 2.691, 22.862], [7.352, 9.382, 21.329], [9.099, 3.019, 21.046], [8.939, 5.539, 18.595], [9.102, 8.265, 21.045], [0.351, 9.381, 21.331], [7.347, 0.249, 22.804], [1.796, 7.371, 17.934], [0.134, 5.33, 14.386], [0.37, 9.602, 19.122], [9.098, 1.545, 22.432], [5.601, 3.019, 21.048], [2.03, 0.517, 18.686], [5.604, 5.548, 20.856], [3.319, 4.882, 14.112], [3.849, 9.572, 19.195], [0.57, 3.298, 17.347], [9.076, 9.585, 17.164], [3.854, 0.246, 22.802], [2.104, 3.016, 21.043], [0.353, 2.689, 22.855], [8.972, 0.286, 18.723], [5.6, 0.296, 20.844], [3.853, 7.94, 22.86], [2.166, 1.959, 17.198], [2.103, 8.266, 21.045], [7.248, 9.67, 19.246], [5.604, 6.795, 22.442], [5.306, 9.533, 16.983], [3.863, 3.018, 17.633], [5.6, 1.542, 22.432], [0.42, 3.781, 15.472], [5.488, 4.251, 17.299], [0.344, 0.248, 22.802], [5.618, 0.329, 18.595], [7.892, 1.904, 15.424], [2.308, 5.703, 18.796], [7.21, 6.673, 18.104], [3.917, 7.043, 15.906], [0.077, 1.606, 18.485], [7.349, 5.499, 22.82], [9.101, 6.796, 22.441], [3.849, 2.688, 22.862], [3.852, 4.132, 21.336], [2.099, 0.293, 20.849], [4.3, 9.622, 12.122], [3.852, 5.498, 22.811], [4.124, 6.828, 18.757], [0.415, 4.671, 19.065], [2.801, 3.662, 12.389], [9.729, 6.862, 17.273], [7.452, 8.009, 15.914], [0.991, 2.073, 12.383], [9.93, 3.359, 11.589], [2.332, 4.451, 17.272], [5.754, 7.384, 11.988], [10.136, 0.832, 14.442], [5.284, 1.768, 16.75], [4.755, 0.341, 14.74]]}, "structure_after_r2SCAN": {"cell_angstrom": [10.5, 10.5, 28.0], "elements": "O O Si O O O O Si O O O Si O O O Si O Si Si O O O O O O O Si O Si Si O O O Si O O Si O Si O Si O O O O Si O O Si O Si O O O O Si O O Si O O Si Si O O Si Si O Si Si O O O Hf O Hf O Hf Hf Hf Hf Hf O O O O O Hf O O O O O O O Hf O Hf O Hf O Hf O O Hf O Hf O Hf O O O Hf O O O O Hf O O O O O Hf O Hf Hf O O O Hf O Hf O O O O Hf O Hf O O O O O Ce O Ac O Ce O O O O Ac", "tags": "01110110011110011111010011011001010100000110011000001100011110110000110111122212122222121112121122212221112212111122212212121121121111112222212111111111111", "positions_angstrom": [[8.967, 6.445, 8.179], [0.584, 8.764, 15.055], [3.108, 6.17, 14.528], [5.037, 7.02, 9.51], [9.405, 0.626, 8.065], [8.649, 6.025, 14.322], [9.309, 4.815, 10.313], [9.169, 3.607, 6.31], [5.308, 5.463, 5.351], [0.846, 4.602, 12.592], [5.777, 0.614, 11.306], [8.496, 0.575, 14.352], [2.436, 0.234, 14.509], [7.286, 8.563, 7.943], [1.901, 3.538, 7.592], [0.986, 10.086, 14.198], [8.348, 0.458, 10.381], [2.028, 4.347, 8.981], [9.614, -0.059, 9.502], [3.12, 9.607, 9.866], [4.008, 9.13, 7.432], [3.599, 4.785, 9.229], [6.119, 5.39, 7.784], [0.86, 5.498, 8.852], [7.327, 2.76, 11.078], [4.795, 3.279, 11.711], [3.455, 10.267, 8.427], [6.316, 5.088, 10.411], [1.442, 0.542, 11.578], [6.698, 5.622, 6.232], [3.082, 10.198, 5.27], [0.468, 0.48, 10.242], [2.336, 0.606, 7.603], [7.284, 1.13, 11.389], [7.866, 4.524, 5.885], [7.633, 9.751, 14.577], [9.377, 0.523, 6.438], [7.292, 7.122, 5.876], [1.704, 3.716, 5.989], [3.676, 7.601, 5.136], [1.979, 0.696, 6.008], [1.068, 9.81, 12.541], [5.345, 8.434, 14.216], [3.804, 6.419, 7.316], [4.608, 0.813, 8.95], [4.677, 8.016, 12.813], [6.669, 4.677, 12.876], [8.884, 2.026, 5.986], [8.414, 7.812, 8.853], [9.402, 3.874, 7.895], [4.685, 5.792, 8.507], [0.396, 0.261, 5.861], [1.613, 3.484, 10.288], [3.412, 7.052, 13.165], [2.661, 4.949, 5.426], [9.754, 5.168, 8.8], [0.123, 4.007, 5.628], [9.011, 3.747, 13.398], [6.246, 3.928, 11.518], [7.994, 1.092, 12.839], [7.634, 7.408, 10.214], [7.172, 8.71, 6.309], [7.787, 4.65, 14.02], [3.037, 1.034, 11.422], [8.358, 9.813, 5.94], [4.127, 9.036, 5.815], [3.829, 6.07, 5.733], [2.122, 2.226, 5.432], [6.228, 6.714, 10.557], [4.264, 0.07, 10.713], [5.762, 9.239, 5.643], [9.6, 8.834, 9.289], [9.02, 3.644, 17.337], [7.173, 2.794, 16.829], [2.184, 9.452, 17.075], [3.838, 9.079, 21.231], [0.337, 5.198, 22.711], [2.085, 1.243, 22.335], [3.645, 8.056, 17.384], [7.334, 3.835, 21.241], [5.7, 5.276, 18.682], [2.087, 6.495, 22.339], [9.076, 5.246, 20.76], [7.338, 7.643, 22.766], [9.074, -0.005, 20.748], [0.336, 7.641, 22.762], [3.91, 1.267, 18.926], [0.336, 3.832, 21.237], [7.389, 1.244, 18.257], [1.526, 6.26, 14.876], [7.118, 4.218, 15.377], [5.589, 7.965, 20.951], [3.855, 4.024, 19.19], [2.085, 5.244, 20.756], [7.309, 4.054, 19.16], [0.343, 8.282, 16.979], [7.334, 2.39, 22.764], [7.336, 9.081, 21.232], [9.083, 2.719, 20.948], [8.928, 5.266, 18.496], [9.085, 7.965, 20.948], [0.335, 9.08, 21.233], [7.33, -0.052, 22.706], [1.789, 7.078, 17.826], [0.053, 5.103, 14.359], [0.346, 9.296, 19.02], [9.082, 1.244, 22.334], [5.584, 2.718, 20.95], [2.012, 0.22, 18.594], [5.587, 5.247, 20.758], [3.382, 4.61, 14.033], [3.827, 9.271, 19.101], [0.556, 3.015, 17.263], [9.09, 9.321, 17.023], [3.838, -0.055, 22.704], [2.088, 2.716, 20.945], [0.336, 2.388, 22.757], [8.965, -0.017, 18.621], [5.583, -0.004, 20.746], [3.836, 7.64, 22.762], [2.148, 1.673, 17.133], [2.086, 7.966, 20.947], [7.246, 9.363, 19.143], [5.588, 6.494, 22.344], [5.321, 9.232, 16.922], [3.847, 2.716, 17.568], [5.584, 1.241, 22.334], [0.384, 3.535, 15.391], [5.456, 3.967, 17.218], [0.328, -0.052, 22.704], [5.619, 0.037, 18.509], [7.949, 1.653, 15.424], [2.3, 5.416, 18.695], [7.202, 6.369, 18.016], [3.913, 6.76, 15.808], [0.057, 1.315, 18.399], [7.333, 5.198, 22.722], [9.085, 6.496, 22.344], [3.833, 2.388, 22.764], [3.836, 3.832, 21.238], [2.083, -0.007, 20.752], [4.305, 9.386, 12.027], [3.836, 5.198, 22.713], [4.116, 6.535, 18.631], [0.406, 4.382, 18.97], [2.771, 3.488, 12.312], [9.724, 6.567, 17.143], [7.38, 7.787, 15.86], [0.965, 1.93, 12.344], [9.918, 3.222, 11.495], [2.322, 4.162, 17.179], [5.799, 7.17, 12.015], [10.117, 0.525, 14.373], [5.299, 1.478, 16.713], [4.865, 0.161, 14.617]]}, "run_times": ["melt and quench of 2 cells with the learned potential PET-MAD, 64 runs (155 atoms): 1,849 to 4,348 s each on 4 vCPUs (AMD EPYC, Intel Xeon).", "r²SCAN relaxation, 128 runs (155 atoms): 403 to 8,822 s each on 16 vCPUs (AMD EPYC, Intel Xeon).", "HSE06 single point, 4 runs (155 atoms): 722 to 1,228 s each on 16 vCPUs (AMD EPYC, Intel Xeon)."]}